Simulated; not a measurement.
{"title": "The residual resistivity of Al3Sc (L12) with Re on sites of Al, 12.0 for each 100 of all its sites, which is 16% of its Al sites", "composition, at.%": {"Sc": 25.0, "Al": 63.0, "Re": 12.0}, "the perfect crystal": "Al3Sc (L12), Pm-3m (221)", "series": ["The residual resistivity of Al3Sc (L12) with Re on sites of Al", "The residual resistivity of Al3Sc (L12) with defects, about 12 for each 100 of all the crystal's sites", "The residual resistivity of aluminides with Re on sites of Al, about 12 for each 100 of all the crystal's sites"], "method": "The Kubo–Greenwood formula, summed by our own script on the levels and velocities of plane-wave PAW DFT in VASP 6.6.1, in r²SCAN, PBEsol and LDA, all on structures that PBEsol relaxed at 400 eV on 2×2×2 k-points. Each method has one self-consistent run on each cell, on 8 other inequivalent k-points, at 400 eV, with a Gaussian smearing of 0.1 eV and the PBE PAW datasets Al, Sc_sv and Re. The runs have no spin, and no moments were tried. A periodic cell conducts perfectly by itself, so each one's conductivity, as a mean over directions, was summed with an added scattering rate η of 0.1 to 0.5 eV (a Lorentzian's half width), and fitted to 1/(ρ + aη) + cη. The result is the cells' mean ρ, and the extrapolation is our own. The atoms are at rest, so it leaves out phonons, as well as grain boundaries, surfaces, spin–orbit coupling and localisation beyond the cell.", "structures found by": "Three supercells of different shapes each had 52 Sc and 156 Al sites. In each, 25 random Al atoms were replaced by Re. Each cell was shaken and relaxed on the learned potential PET-MAD, and PBEsol then relaxed its atoms and its cell. The disorder is frozen in, and wasn't annealed. We didn't calculate whether the crystal would hold so much, or would hold it in this form, so a real film may instead have other defects, clusters or a second phase.", "our tests": "We compared about 680 of our results with about 3 defects for each 100 sites, in PBEsol, with the dilute limit by another method and program, which they needn't match exactly. In hosts with ample carriers, about 530 defects with no spin gave a median of 0.99 times that limit, with four fifths between 0.78 and 1.22 times, and all between 0.3 and 2.5. Another 70 weak scatterers, whose limit is under 5 µΩ·cm, gave 0.8 to 2.3 times, and 34 that were run with spin 0.2 to 1.9. In semimetals and other hosts with few carriers, 46 gave 0.1 to 3.3 times. That leaves out the cases that we call unresolved and ten whose guests lay in another place, and no larger amount was compared. The functionals share these errors, so their spread is no bound on them.", "lab check": "This method narrowly passed its lab check on crystals. r²SCAN (or PBEsol, for three with moments) was off by a factor of 1.32 on average, where our limit for passing is 1.35, against the measured residual resistivities of 21 crystals with 2 to 26% of vacancies or solutes. It gave 0.6 to 1.3 times the measured value, but 3.5 times for one nitride whose perfect crystal is unstable. It put in the right order all ten pairs that differ only in amount, and whose measured values differ by over 20%. None had interstitials or exchanged atoms, and none was of NiAl, TiN, Ru, Mo, Rh or Ir.", "results": {"r²SCAN": {"the residual resistivity, in µΩ·cm": 162, "the same from each cell alone, µΩ·cm": [159, 162, 163], "the same from η of 0.2 to 0.6 eV, µΩ·cm": 160, "the same for the perfect crystal, which should give zero, µΩ·cm": 0.2, "states at the Fermi level, per eV and atom": 0.41, "the perfect crystal's states there": 0.29}, "PBEsol": {"the residual resistivity, in µΩ·cm": 157, "the same from each cell alone, µΩ·cm": [156, 158, 157], "the same from η of 0.2 to 0.6 eV, µΩ·cm": 156, "the same for the perfect crystal, which should give zero, µΩ·cm": 0.3, "states at the Fermi level, per eV and atom": 0.45, "the perfect crystal's states there": 0.31}, "LDA": {"the residual resistivity, in µΩ·cm": 157, "the same from each cell alone, µΩ·cm": [156, 158, 156], "the same from η of 0.2 to 0.6 eV, µΩ·cm": 155, "the same for the perfect crystal, which should give zero, µΩ·cm": 0.3, "states at the Fermi level, per eV and atom": 0.46, "the perfect crystal's states there": 0.31}}, "the methods' range, as % of their mean": 3, "the resistivity over the number of defects for each 100 of all the sites, µΩ·cm": {"r²SCAN": 13, "PBEsol": 13, "LDA": 13}, "each element's rough share of the states at the Fermi level within the atoms' spheres, in r²SCAN, %": {"Sc": 40, "Al": 16, "Re": 44}, "the relaxed cells, in PBEsol": {"density, g/cm³": 5.06, "the perfect crystal's density, g/cm³": 3.09, "swelling over the perfect crystal with as many sites, % by volume (unsure by 0.5 points or more)": -1.9, "the largest principal strain of any cell against the perfect crystal, at equal volumes, % (unsure by up to 2 points)": 1.0, "rms move of the atoms from their sites, Å": 0.11, "shortest and typical distance from an atom of the first element to the nearest of the second, Å": {"Re–Re": [2.46, 2.7], "Re–Sc": [2.72, 2.82], "Re–Al": [2.65, 2.73], "Sc–Sc": [3.79, 4.0], "Sc–Al": [2.74, 2.81], "Al–Al": [2.66, 2.76]}}, "the first cell": {"vectors, Å": [[-0.012, 8.148, -12.133], [-0.001, 12.207, 8.079], [16.168, -0.008, 0.011]], "atoms, Å": [["Al", 16.08, 10.12, -10.05], ["Al", 1.99, 8.05, -10.04], ["Al", 2.01, 1.91, -0.1], ["Al", 0.06, 6.07, -1.97], ["Al", 2.04, 4.11, -1.98], ["Al", 2.07, 6.04, -4.0], ["Al", 0.1, 6.14, 1.92], ["Al", 1.98, 4.06, 1.97], ["Al", 16.13, 10.15, -6.05], ["Al", 2.05, 8.29, -6.01], ["Al", 2.07, 10.18, -7.99], ["Al", 2.04, 8.17, -2.04], ["Al", 0.09, 10.09, 2.03], ["Al", 1.99, 10.19, -0.04], ["Al", 0.08, 10.24, 6.02], ["Al", 2.02, 16.21, -6.04], ["Al", 2.02, 10.17, 4.01], ["Al", 16.06, 14.22, -6.1], ["Al", 2.04, 12.04, -5.98], ["Al", 1.99, 6.09, 3.99], ["Al", 1.95, 12.23, -2.07], ["Al", 1.96, 14.28, -3.91], ["Al", 0.11, 14.3, 2.02], ["Al", 2.02, 12.21, 1.95], ["Al", 1.98, 14.29, -0.07], ["Al", 0.1, 1.95, -2.07], ["Al", 2.0, 14.23, 4.02], ["Al", 0.01, 18.34, -2.03], ["Al", 1.95, 16.32, -2.01], ["Al", 2.02, 18.37, -4.16], ["Al", 0.21, 6.08, -6.08], ["Al", 3.99, 10.14, -10.11], ["Al", 6.05, 8.12, -10.07], ["Al", 6.06, 2.03, -0.02], ["Al", 5.98, 4.14, -2.0], ["Al", 5.96, 6.12, -3.99], ["Al", 3.83, 6.13, 1.97], ["Al", 6.05, 4.09, 2.07], ["Al", 5.98, 6.1, -0.07], ["Al", 5.98, 8.21, -6.02], ["Al", 6.0, 10.17, -7.93], ["Al", 4.04, 10.28, -2.07], ["Al", 5.97, 8.06, -2.02], ["Al", 6.02, 10.2, -4.04], ["Al", 3.95, 10.15, 2.01], ["Al", 6.07, 8.08, 2.04], ["Al", 6.04, 10.24, -0.12], ["Al", 3.94, 10.21, 6.03], ["Al", 6.06, 16.21, -6.04], ["Al", 6.03, 10.16, 4.06], ["Al", 4.07, 14.25, -6.02], ["Al", 6.05, 12.2, -6.02], ["Al", 6.1, 14.23, -7.97], ["Al", 4.2, 14.24, -2.09], ["Al", 3.93, 14.31, 2.0], ["Al", 6.04, 12.26, 2.01], ["Al", 6.07, 14.24, -0.08], ["Al", 3.9, 1.94, -2.05], ["Al", 6.07, 12.23, 6.05], ["Al", 6.0, 14.26, 4.05], ["Al", 3.92, 18.32, -2.0], ["Al", 6.09, 16.26, -2.1], ["Al", 6.05, 18.34, -4.07], ["Al", 3.79, 6.07, -6.1], ["Al", 6.07, 4.11, -6.05], ["Al", 6.05, 6.13, -8.01], ["Al", 8.08, 10.16, -10.05], ["Al", 10.13, 8.03, -10.07], ["Al", 10.12, 2.0, 0.04], ["Al", 8.11, 6.08, -1.99], ["Al", 10.1, 3.98, -2.05], ["Al", 10.11, 6.15, -4.05], ["Al", 8.1, 6.11, 2.04], ["Al", 10.13, 4.05, 2.07], ["Al", 10.13, 6.1, 0.04], ["Al", 8.17, 10.08, -6.03], ["Al", 10.09, 10.14, -7.94], ["Al", 8.01, 10.18, -2.03], ["Al", 10.11, 8.15, -1.96], ["Al", 10.11, 10.08, -4.13], ["Al", 8.06, 10.18, 2.02], ["Al", 10.13, 8.23, 2.01], ["Al", 10.14, 10.19, 0.07], ["Al", 8.18, 10.18, 6.03], ["Al", 10.16, 10.13, 4.0], ["Al", 10.06, 12.39, -5.98], ["Al", 10.02, 14.31, -7.93], ["Al", 8.02, 14.23, -2.13], ["Al", 10.13, 12.3, -2.06], ["Al", 8.18, 14.26, 2.06], ["Al", 10.14, 12.2, 2.07], ["Al", 10.14, 14.23, -0.1], ["Al", 8.17, 2.03, -2.06], ["Al", 10.11, 12.24, 5.97], ["Al", 8.19, 18.31, -1.98], ["Al", 10.14, 16.29, -2.01], ["Al", 10.1, 18.35, -4.16], ["Al", 8.29, 6.11, -6.08], ["Al", 10.1, 16.23, 2.05], ["Al", 12.2, 10.13, -10.03], ["Al", 14.14, 8.12, -10.06], ["Al", 14.14, 2.01, -0.1], ["Al", 12.13, 6.1, -1.98], ["Al", 14.15, 4.09, -2.0], ["Al", 14.14, 6.12, -4.11], ["Al", 12.24, 6.09, 2.02], ["Al", 14.16, 3.93, 2.07], ["Al", 14.18, 6.14, 0.11], ["Al", 12.11, 10.12, -6.09], ["Al", 14.16, 8.26, -6.08], ["Al", 12.11, 10.15, -2.02], ["Al", 14.21, 8.22, -2.0], ["Al", 14.17, 10.18, -3.92], ["Al", 14.18, 10.16, 0.06], ["Al", 14.13, 16.76, -6.12], ["Al", 12.0, 14.31, -5.99], ["Al", 14.13, 12.08, -6.09], ["Al", 14.21, 6.12, 3.88], ["Al", 14.18, 12.24, -2.02], ["Al", 14.13, 14.23, -3.87], ["Al", 11.99, 14.26, 2.09], ["Al", 14.08, 12.25, 1.99], ["Al", 14.12, 14.25, -0.21], ["Al", 12.02, 2.04, -2.07], ["Al", 14.06, 11.76, 5.99], ["Al", 14.17, 14.24, 4.05], ["Al", 12.14, 18.35, -1.97], ["Al", 14.16, 16.27, -2.06], ["Al", 11.95, 6.11, -6.08], ["Al", 14.11, 16.22, 2.01], ["Al", 14.14, 6.07, -7.98], ["Sc", 16.13, 12.17, 8.04], ["Sc", 16.15, 4.08, -4.06], ["Sc", 0.01, 4.01, -0.03], ["Sc", 0.0, 8.13, -8.04], ["Sc", 0.01, 8.12, -4.02], ["Sc", 0.06, 8.16, -0.06], ["Sc", 0.05, 8.1, 4.04], ["Sc", 16.14, 12.15, -8.07], ["Sc", 16.14, 12.24, -4.05], ["Sc", 0.02, 12.26, -0.05], ["Sc", 16.13, 12.17, 3.98], ["Sc", 16.11, 16.29, -4.07], ["Sc", 0.0, 16.28, 0.0], ["Sc", 4.04, 12.19, 8.06], ["Sc", 4.01, 4.08, -4.05], ["Sc", 4.02, 3.99, 0.04], ["Sc", 4.0, 8.12, -8.04], ["Sc", 3.99, 8.17, -4.03], ["Sc", 4.03, 8.22, 0.04], ["Sc", 3.99, 8.09, 4.0], ["Sc", 4.0, 12.2, -8.06], ["Sc", 4.06, 12.23, -4.03], ["Sc", 4.06, 12.25, -0.04], ["Sc", 4.03, 12.2, 4.01], ["Sc", 4.06, 16.29, -4.06], ["Sc", 4.02, 16.31, -0.01], ["Sc", 8.05, 8.16, -12.12], ["Sc", 8.06, 4.08, -4.02], ["Sc", 8.09, 4.05, 0.04], ["Sc", 8.12, 8.1, -8.04], ["Sc", 8.08, 8.08, -4.04], ["Sc", 8.06, 8.14, 0.0], ["Sc", 8.08, 8.13, 4.08], ["Sc", 8.09, 12.24, -8.03], ["Sc", 8.13, 12.15, -4.02], ["Sc", 8.05, 12.22, -0.03], ["Sc", 8.03, 12.25, 4.01], ["Sc", 8.13, 16.35, -4.08], ["Sc", 8.08, 16.31, 0.02], ["Sc", 12.15, 12.13, 8.03], ["Sc", 12.14, 4.07, -4.01], ["Sc", 12.14, 4.03, 0.02], ["Sc", 12.1, 8.12, -8.02], ["Sc", 12.12, 8.12, -4.03], ["Sc", 12.18, 8.17, 0.09], ["Sc", 12.14, 8.07, 4.0], ["Sc", 12.14, 12.22, -8.06], ["Sc", 12.09, 12.19, -4.05], ["Sc", 12.11, 12.22, -0.02], ["Sc", 12.1, 12.24, 4.04], ["Sc", 12.19, 16.41, -4.04], ["Sc", 12.09, 16.27, -0.01], ["Re", 2.11, 6.09, -0.11], ["Re", 0.11, 10.19, -2.13], ["Re", 1.94, 10.19, -3.93], ["Re", 1.99, 8.14, 1.98], ["Re", 0.0, 14.29, -2.04], ["Re", 2.0, 12.17, 5.99], ["Re", 2.01, 16.27, 2.03], ["Re", 1.99, 6.08, -8.1], ["Re", 3.88, 6.11, -1.87], ["Re", 4.03, 10.2, -5.99], ["Re", 6.1, 12.25, -2.1], ["Re", 6.15, 14.23, -4.15], ["Re", 10.12, 8.12, -6.04], ["Re", 10.18, 16.38, -6.09], ["Re", 8.01, 14.26, -5.87], ["Re", 10.14, 14.32, -3.95], ["Re", 10.07, 14.24, 4.05], ["Re", 10.12, 6.06, -8.09], ["Re", 14.12, 10.15, -8.08], ["Re", 12.16, 10.23, 2.08], ["Re", 14.28, 8.16, 2.07], ["Re", 11.95, 10.1, 6.0], ["Re", 14.06, 10.09, 3.67], ["Re", 12.01, 14.27, -2.21], ["Re", 14.17, 18.35, -3.96]]}, "run_times": ["relaxations with the learned potential PET-MAD, and not DFT, 4 runs (208 atoms): 38 to 51 s each on 4 vCPUs (AMD EPYC, Intel Xeon).", "PBEsol relaxation, in VASP, 4 runs (208 atoms): 578 to 5,969 s each on 32 vCPUs (AMD EPYC, Intel Xeon).", "r²SCAN single point with optical matrix elements, in VASP, 6 runs (208 atoms): 1,644 to 6,004 s each on 32 vCPUs (AMD EPYC).", "PBEsol single point with optical matrix elements, in VASP, 6 runs (208 atoms): 1,026 to 3,803 s each on 32 vCPUs (AMD EPYC, Intel Xeon).", "LDA single point with optical matrix elements, in VASP, 6 runs (208 atoms): 1,323 to 4,165 s each on 32 vCPUs (AMD EPYC, Intel Xeon)."]}